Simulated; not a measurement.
{"formula": "RbCdSbBr6", "space_group": "P312", "property": "electric field gradients and quadrupole couplings", "method": {"name": "r²SCAN+rVV10", "program": "dft", "known_error": "In our tests on 74 crystals, 83 quadrupole couplings of various elements lay typically 10% from the measured ones, and within 25% four times in five, though small ones can be far off."}, "notes": ["The gradients are for atoms at rest. Vzz is the tensor's principal value of largest size. A coupling is the size of eQVzz/h, for the isotope's tabulated quadrupole moment Q (Stone, IAEA, INDC(NDS)-0833, 2021).", "Spin–orbit coupling is left out, which can move the gradients at and beside Sb. In our tests it moved some heavy elements' by next to nothing, and Bi's in Bi₂Se₃ by over half.", "The remaining notes are on the crystal's structure and ground state.", "The gap of a halide in r²SCAN+rVV10 is typically 25 to 35% too narrow, by our tests.", "With spin–orbit coupling a gap in r²SCAN+rVV10 is usually too narrow, so it needn't be nearer the real one than the gap without."], "caution": "Some of these results are doubtful; see the notes after them.", "values": {"sites": {"Rb": {"Vzz_1e21_V_per_m2": -1.07, "asymmetry": 0.0, "isotope": "87Rb", "quadrupole_coupling_size_MHz": 3.45, "highest_NQR_line_MHz": 1.72}, "Cd": {"Vzz_1e21_V_per_m2": -0.34, "asymmetry": 0.0}, "Sb": {"Vzz_1e21_V_per_m2": -0.3, "asymmetry": 0.0, "isotope": "121Sb", "quadrupole_coupling_size_MHz": 3.93, "highest_NQR_line_MHz": 1.18}, "Br": {"Vzz_1e21_V_per_m2": -20.0, "asymmetry": 0.85, "Vzz_axis": "at 89° to its shortest bond (to Cd)", "isotope": "79Br", "quadrupole_coupling_size_MHz": 149, "highest_NQR_line_MHz": 83.0}}}, "structure": {"cell": {"a": 7.223, "c": 7.255}, "sites": [["Rb", "1a", 0, 0, 0], ["Cd", "1d", "1/3", "2/3", 0.5], ["Sb", "1f", "2/3", "1/3", 0.5], ["Br", "6l", 0.0042, 0.3768, 0.2754]], "relaxed_in": "r²SCAN+rVV10", "starting_structure": "a calculated one from the Alexandria database"}, "ground_state": {"method": "r²SCAN+rVV10", "program": "dft", "energy_above_hull_meV_per_atom": 44, "magnetic_order": "none"}, "notes_on_the_results": {"notes": ["By Löwdin's projections, Br's p orbital along the axis of Vzz holds 1.96 electrons, and the two across it 1.78 each on average. These counts move charge from anions to cations, so they compare only between sites with like neighbours, and to about 0.03 electron. In our tests an imbalance of under 0.2 electron followed the gradient poorly.", "Where the asymmetry is near 1, Vzz's sign and axis say little."]}, "run_times": {"this_property": ["r²SCAN+rVV10 single point with electric field gradients (9 atoms, 5×5×5 k-mesh): 16 s on 4 vCPUs (AMD EPYC).", "r²SCAN+rVV10 single point (9 atoms, 5×5×5 k-mesh): 21 s on 4 vCPUs (AMD EPYC).", "Together these used 2.5 vCPU-minutes."]}}